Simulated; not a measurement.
{"formula": "HfPdGa", "space_group": "P-62c", "property": "optical response and colour of a metal", "method": {"name": "r²SCAN", "program": "dft", "known_error": "In our tests on 21 metals, its reflectance near 633 nm missed the measured one by 4 percentage points in the median, but by 19 to 28 in copper, TiN and AuAl₂, and in an earlier test by 38 in VN."}, "notes": ["The spectrum is that of independent particles, without local fields or spin–orbit coupling. The free electrons' damping isn't calculated, but taken as 0.1 eV. The transitions between bands are smeared by 0.1 eV, and their lifetimes, which would smooth peaks and dips, are left out.", "A reflectance is a flat surface's at normal incidence, and the colour is that of its mirror reflection in daylight. They and ε are means over polarisations. The film is free-standing and has that mean ε, and the sunlight is AM1.5G. The sphere is far smaller than the wavelength, and a value for a range is a mean over photon energy.", "The lowest plasmon is taken as the first energy at which ε₁ rises through zero with an ε₂ under 2, or under 5 if that zero is sharp. The strongest peak of energy loss can lie far higher. Over 8 eV ε₁ often grazes zero, so the plasmon can be many eV wide, and another zero could have counted. Its energy hasn't been tested against measurement."], "values": {"unscreened_plasma_energy_of_free_electrons_eV": 1.83, "least_unscreened_plasma_energy_over_polarisations_eV": 1.0, "polarisation_of_plasmon_and_onset": "along c", "lowest_plasmon_eV": 14.99, "interband_onset_eV": null, "reflectance_percent": {"450 nm": 51, "550 nm": 55, "633 nm": 55, "650 nm": 57}, "permittivity_at_633_nm": {"ε1": 5.1, "ε2": 26}, "interband_ε2": {"0.5 eV": 30, "0.75 eV": 25, "1 eV": 31, "1.25 eV": 24, "1.5 eV": 28, "2 eV": 24, "3 eV": 15, "5 eV": 11}, "colour_CIELAB": {"L*": 79, "a*": -2, "b*": 3, "C*": 3}, "sunlight_absorbed_by_an_opaque_piece_percent": 46, "daylight_through_a_10_nm_film_percent": 18, "width_of_hyperbolic_range_eV": 0.0, "absorption_of_a_small_sphere_in_water_um2_per_um3": {"400 to 700 nm": 12, "700 to 1350 nm": 3.4}, "mean_interband_ε2_from_800_to_2500_nm": 27}, "structure": {"cell": {"a": 7.152, "c": 6.922}, "sites": [["Hf", "6h", 0.0216, 0.409, 0.25], ["Pd", "2b", 0, 0, 0.25], ["Pd", "4f", "1/3", "2/3", 0.5318], ["Ga", "6g", 0.7314, 0, 0]], "relaxed_in": "r²SCAN", "starting_structure": "a measured one from the Crystallography Open Database"}, "ground_state": {"method": "r²SCAN", "program": "dft", "energy_above_hull_meV_per_atom": 5, "magnetic_order": "none"}, "notes_on_the_results": {"notes": ["The free electrons' plasma energy is 1.83 eV (1.0 across c and 2.8 along c). The plasmon is given for light polarised along c, where the crystal conducts best. That polarisation's ε₁ first rises through zero at 0.78 eV, but with an ε₂ of 26 that is too damped to count as a plasmon. The lowest zero that is sharp, or has little loss, is the plasmon at 14.99 eV.", "Up to 8 eV, the mean ε₂ of the transitions between bands has a local peak of 30 at 1.8 eV. For light polarised along c, the ε₂ of the transitions between bands is already over 1 at 0.3 eV, the lowest energy that is looked at, so no onset is given. A clear window, in which it stays under 1 just above the plasmon, is looked for only where the plasmon lies under 5 eV.", "The absorption of a small sphere of it in water has no strong, clear peak between 0.5 and 5 eV, but rises to 48 μm² per μm³ by 5 eV. The sphere's plasmon needs ε₁ near −3.5 and a small ε₂.", "From 3.81 eV to 4.29 eV, ε₁ is negative for one polarisation and positive for another, and that is the widest of several such stretches. But to count as hyperbolic it has to be larger in size than ε₂ in both, and no such range is 0.05 eV wide. Within that stretch it comes nearest at 4.12 eV, where ε is −1.8 + 13i across c and 2.3 + 14i along c.", "The remaining notes are on the crystal's structure and ground state.", "The crystal lies 5 meV per atom above another structure of this formula, one built by analogy with a form of HfPdGe, in space group P2_1/m."]}, "run_times": {"this_property": ["r²SCAN single point with independent-particle optics (18 atoms, 252 k-points, 151 empty bands): 98 min on 16 vCPUs (AMD EPYC)."]}}